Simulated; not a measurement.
{"formula": "Tb2CuGe4O12", "space_group": "P-1", "property": "electronic permittivity and Born charges", "method": {"name": "HSE06 perturbation theory, with the ions held, on the structure from r²SCAN, in its magnetic order", "program": "our DFT code", "known_error": "In our tests of HSE06 on 15 magnetic insulators, beside four in which it gave no value or didn't finish, the electronic permittivity was typically 6% from the measured one, and no crystal's mean error was much over 10%, except in two compounds of Eu, whose values were 20 and 51% too high, but no tested crystal had 4f in the core."}, "notes": ["The indices and the reflectance, at normal incidence, hold well below the gap and above the vibrations, and the polarisability is by Clausius and Mossotti's relation. A single permittivity is a mean over directions, and the single index and the reflectance follow from the mean electronic permittivity. The principal indices are listed lowest first, and the birefringence is their spread.", "Tensors have x along a and y in the plane of a and b, and a Born tensor is that of the atom at its site's listed position, with a row for each direction of the field. An element's sites are numbered in the structure's order.", "The structure's stability wasn't tested in HSE06.", "The remaining notes are on the crystal's structure and ground state.", "Tb is calculated as trivalent, with its 4f electrons held in the core, so their moment and levels are left out. Its PAW file is pslibrary's, regenerated with an added f projector that was set by agreement with VASP.", "Tb's filled 4f level can really lie above the anions' bands, and narrow the gap greatly.", "r²SCAN can choose the wrong magnetic order, or give one to a crystal that really has none."], "caution": "The crystal's structure or ground state is in some doubt; see the notes after the results.", "values": {"electronic_permittivity": 3.23, "refractive_index": 1.8, "principal_refractive_indices": [1.755, 1.81, 1.827], "birefringence": 0.071, "reflectance_below_the_gap": 0.081, "electronic_polarisability_Å3_per_formula_unit": 25.7, "electronic_permittivity_tensor": [[3.14, -0.1, 0.01], [-0.1, 3.23, -0.03], [0.01, -0.03, 3.32]], "born_charges_e": [{"site": "Tb", "mean": 3.85, "tensor": [[3.63, 0.02, 0.06], [0.07, 4.06, 0.02], [0.18, 0.04, 3.88]]}, {"site": "Cu", "mean": 2.03, "tensor": [[2.13, -0.48, -0.06], [-0.61, 1.63, -0.07], [-0.11, -0.16, 2.34]]}, {"site": "Ge1", "mean": 3.4, "tensor": [[3.03, -0.05, 0.29], [-0.16, 3.67, -0.46], [-0.06, -0.09, 3.51]]}, {"site": "Ge2", "mean": 3.46, "tensor": [[3.3, -0.03, -0.29], [0.15, 3.47, 0.3], [0.02, 0.02, 3.6]]}, {"site": "O1", "mean": -2.03, "tensor": [[-1.98, -0.34, -0.7], [-0.38, -2.18, 0.15], [-0.58, 0.25, -1.93]]}, {"site": "O2", "mean": -2.09, "tensor": [[-2.17, -0.08, 0.82], [-0.14, -2.07, -0.13], [0.74, -0.25, -2.03]]}, {"site": "O3", "mean": -1.9, "tensor": [[-1.94, 0.59, 0.08], [0.72, -1.86, -0.04], [0.06, -0.06, -1.9]]}, {"site": "O4", "mean": -1.91, "tensor": [[-2.0, 0.74, 0.03], [0.77, -1.77, 0.01], [0, 0.04, -1.96]]}, {"site": "O5", "mean": -1.8, "tensor": [[-1.36, -0.03, -0.02], [-0.06, -1.26, 0.08], [-0.03, 0.08, -2.78]]}, {"site": "O6", "mean": -2.0, "tensor": [[-1.57, -0.58, -0.24], [-0.67, -2.88, 0.1], [-0.27, 0.05, -1.56]]}]}, "structure": {"cell": {"a": 4.919, "b": 7.232, "c": 7.943, "alpha": 66.4, "beta": 87.1, "gamma": 77.28}, "sites": [["Tb", "2i", 0.0481, 0.7685, 0.4533], ["Cu", "1a", 0, 0, 0], ["Ge", "2i", 0.4208, 0.3829, 0.7961], ["Ge", "2i", 0.4608, 0.1677, 0.2218], ["O", "2i", 0.2192, 0.4214, 0.608], ["O", "2i", 0.2293, 0.0653, 0.3875], ["O", "2i", 0.2474, 1.0058, 0.7985], ["O", "2i", 0.2522, 0.7736, 0.1905], ["O", "2i", 0.2659, 0.3053, 0.0103], ["O", "2i", 0.4157, 0.6546, 0.7148]], "relaxed_in": "r²SCAN", "starting_structure": "a measured one from the Crystallography Open Database"}, "ground_state": {"method": "r²SCAN", "program": "our DFT code", "energy_above_hull_meV_per_atom": 21, "magnetic_order_without_4f_moments": "antiferromagnetic", "kind_of_order_is_decided_in_this_method": false}, "notes_on_the_results": {"notes": ["The remaining notes are on the crystal's structure and ground state.", "The magnetic order is undecided, since the lowest states are too close to rank with confidence.", "The gap depends on the order: in r²SCAN and on the same k-points, another state, with a net moment of 1.0 μB per formula unit, has a gap that is 0.10 eV narrower.", "Without a U, the gap in r²SCAN of a compound with moments on an open d shell can be several times too narrow."]}, "run_times": {"this_property": ["Our DFT code, HSE06 single point (38 atoms, 12 k-points, spin-polarised): 12 min on 16 vCPUs (Intel Xeon).", "Our DFT code, HSE06 DFPT permittivity and Born charges with their ground state (38 atoms, 12 k-points, spin-polarised): 37 min on 32 vCPUs (Intel Xeon).", "Together these used 23 vCPU-hours."]}}